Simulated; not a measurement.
{"formula": "BaV3O8", "space_group": "P2_1/m", "property": "magnetic ground state among collinear orders", "method": {"name": "r²SCAN+U (U = 1 eV on V)", "program": "dft", "known_error": "On oxides and halides with a U in our tests, it told rightly whether a magnet has a net moment or is an antiferromagnet in 158 of 184, missed measured ordered moments by 0.3 μB on average, and gave an order to 10 of 11 that really have none."}, "notes": ["The moments are spins alone, and a site's is that within a sphere whose radius is about 0.4 of its atom's shortest bond.", "A label such as V1 counts that element's sites, in the structure's order.", "A U can give moments to a compound with one d electron that really has none, as it does the metal SrVO₃, and VO₂, whose ions really pair."], "caution": "Some of these results are doubtful; see the notes after them.", "structure": {"cell": {"a": 7.436, "b": 5.542, "c": 8.218, "beta": 107.2}, "sites": [["Ba", "2e", 0.2142, 0.25, 0.4021], ["V", "2e", 0.0715, 0.25, 0.8644], ["V", "2e", 0.5844, 0.25, 0.8175], ["V", "2e", 0.7055, 0.25, 0.2808], ["O", "2e", 0.1687, 0.25, 0.0697], ["O", "2e", 0.5668, 0.25, 0.0115], ["O", "2e", 0.819, 0.25, 0.813], ["O", "2e", 0.8271, 0.25, 0.4834], ["O", "4f", 0.1335, 0.5022, 0.7742], ["O", "4f", 0.4765, 0.003, 0.6995]], "relaxed_in": "r²SCAN+U (U = 1 eV on V)", "starting_structure": "a calculated one from the Materials Project"}, "values": {"magnetic_order": "antiferromagnetic", "kind_of_order_is_decided_in_this_method": true, "net_moment_μB_per_formula_unit": 0.0, "site_moments_μB": {"V1": [0.04, -0.04], "V2": [0.04, -0.04], "V3": [0.68, -0.68], "O4": [0.09, -0.09]}, "list_of_orders": [{"order": "the ground state's order (spins opposed in none of the V3–V3 pairs at 5.48 Å, all at 5.52 Å, none at 5.54 Å and none at 6.04 Å)", "energy_meV_per_magnetic_atom": -2.1}, {"order": "spins opposed in none of the V3–V3 pairs at 5.48 Å, none at 5.52 Å, none at 5.54 Å and all at 6.04 Å", "energy_meV_per_magnetic_atom": -2.0}, {"order": "spins opposed in all of the V3–V3 pairs at 5.48 Å, none at 5.52 Å, none at 5.54 Å and all at 6.04 Å", "energy_meV_per_magnetic_atom": -1.9}, {"order": "spins opposed in all of the V3–V3 pairs at 5.48 Å, all at 5.52 Å, none at 5.54 Å and none at 6.04 Å", "energy_meV_per_magnetic_atom": -1.9}, {"order": "parallel spins", "energy_meV_per_magnetic_atom": 0}]}, "measured": ["The measured magnetic order is antiferromagnetic, by heat capacity and susceptibility, on a polycrystal, at low temperature (Chakrabarty et al., arXiv:1307.4730, 2013).", "A real order can be non-collinear, or repeat over a longer distance than any of the few arrangements that are calculated."], "ground_state": {"method": "r²SCAN+U", "program": "dft", "energy_above_hull_meV_per_atom": 0}, "notes_on_the_results": {"notes": ["By their coarse meshes of k-points, the list's energies can be several meV off.", "Spins are parallel out to 5.48 Å, and opposed in all of the V3–V3 pairs at 5.52 Å and in none at 5.54 Å. The spins form (100) layers 2.9 to 4.2 Å apart, two up and two down.", "This is the lowest state found from 11 collinear starts. The list's distances and energies, per magnetic atom, are from rougher runs with fewer k-points, on the structure relaxed from parallel spins. With the full k-points, and relaxed only where that promised a gain, this state lies 2.1 meV per magnetic atom below parallel spins. The list leaves out further states, from −1.1 up. The atoms that count as magnetic here are 1/3 of the V.", "The electrons with a U may settle in several states, and this is the lowest that a search found in this cell."]}}